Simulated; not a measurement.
{"material": "amorphous SiO₂/largely crystalline HfO₂ with an oxide layer of 75% Na and 25% Dy", "family": "dipole layers between amorphous silica and largely crystalline hafnia", "design": {"dopant": "Na", "codopant": "Dy", "share": 25}, "added_cations_1e14_per_cm2": {"Dy": 1.81, "Na": 5.44}, "method": "Learned potentials made this structure. NEP89 quenched the two films, and PET-MAD relaxed them, and then, with every mass set to 25 u, melted the middle of the stack at 5000 K, held it at 3200 K for 4.5 ps, cooled it to 1400 K in 9 ps and then to 100 K, and relaxed it. r²SCAN in our DFT code at 500 eV (PAW, Γ point, dipole correction) then relaxed it for up to 12 steps, towards 0.12 eV/Å. Atoms tagged 0 stayed where the potentials put them, and those tagged 2 moved as one body. The undoped stacks' and crystalline oxides' values were calculated beforehand in our DFT code, with the same PAW files. A threshold shift is the vacuum step of a blank, which is the same stack with a layer of HfO₂, less this stack's. The learned potential is poor for open 4f shells, so it melted Y in place of Dy, and only the DFT relaxation tells the two apart. There Dy is trivalent, with its 4f electrons held in the core, so their levels are left out of the gap.", "check_against_measurements": "This method missed its check: for six elements, differences between mean shifts were 0.32 V off, where 0.25 was allowed and predicting no change gives 0.44. That supports a large change's direction, and not its size. The other quantities are unchecked. Measured with Dy alone, in other stacks: about −0.25 V from a 1 nm cap, of which an unknown share reached the interface (Van Elshocht et al., Journal of Vacuum Science and Technology B 27, 209, 2009). No measured shift was compared for Na.", "limits": "There is no silicon channel, gate metal or fixed charge, and the layer was put at the interface by hand. The potentials have no explicit long-range electrostatics. PET-MAD's energies favour large dipoles more than r²SCAN's do, so it probably exaggerates differences between layers. The slab's free faces can set its gap. The melt's height is fixed by an assumed volume for each oxide, which the added thickness mostly repeats.", "note": "This is one small glass. Its step scatters from glass to glass by 0.6 to 1.2 V, depending on the layer, so only the mean of many is a prediction. A state's shares are as our DFT code divides it among the atoms, and another division would give other shares.", "caution": "Some of these results are doubtful; see the notes after them.", "zero_of_the_shifts": "The blank only adds HfO₂ to HfO₂, which should shift nothing, yet its vacuum step lies 0.26 ± 0.05 V from that of the stack with no layer, for an unknown cause. So the zero of these shifts is unsure by about that much, and those from the blank were mostly more negative than the measured ones.", "threshold_shift_of_all_cells_V": {"mean": -1.34, "standard_error": 0.082, "cells": 127, "mean_from_the_stack_with_no_layer": -1.087}, "r2SCAN": {"vacuum_step_hafnia_less_silica_eV": 0.399, "slab_gap_eV": 3.48, "highest_filled_state_shares": {"Si": 0.0, "O": 0.95, "Hf": 0.05, "Dy": 0.0, "Na": 0.0}, "lowest_empty_state_shares": {"Si": 0.36, "O": 0.6, "Hf": 0.0, "Dy": 0.0, "Na": 0.03}, "threshold_shift_V": -2.005, "largest_force_left_eV_per_angstrom": 0.053, "dopants": {"Dy": {"effective_coordination_number": 4.75, "oxygen_bond_angstrom": 2.232, "share_of_its_oxygens_on_Si": 0.56, "share_of_its_oxygens_on_Hf": 0.44}, "Na": {"effective_coordination_number": 4.17, "oxygen_bond_angstrom": 2.408, "share_of_its_oxygens_on_Si": 0.67, "share_of_its_oxygens_on_Hf": 0.38}}, "Si_O_Si_bridges": 44, "oxygens_on_one_Si": 8, "O_O_bonds": 0}, "structure_from_the_learned_potentials": {"cell_angstrom": [10.5, 10.5, 29.0], "elements": "Si Si O O Si O O Si O Si Si Si O O O O Si Si O O O O Si O O O O O Si O Si O O O O O Si O Si O Si O O O O O O O O O Si O Si Si Si Si O Si O O O O O Si Si O O O O O O Si O Hf O Hf O O O O O O O O O Hf O Hf Hf O O O O O O Hf Hf O Hf Hf O O O O O O Hf Hf O Hf Hf Hf O O Hf O Hf O O Hf O Hf O O Hf Hf O Hf O O O O O O Hf O O O O Hf O Hf O O O Dy Na Na Na O Na O Na O Na Dy O O", "tags": "01100001000110100010110101011010010101101011100000010111000111101101010122212111112121121221121211112112222111212221222222221211222111221122111111111111111111", "positions_angstrom": [[4.136, 7.156, 6.626], [8.78, 8.893, 12.632], [8.048, 2.294, 11.4], [8.192, 3.64, 8.945], [0.783, 10.255, 6.278], [3.46, 0.611, 9.31], [5.888, 6.121, 8.845], [4.669, 5.846, 11.811], [10.328, 5.417, 8.223], [1.398, 2.364, 6.772], [1.23, 7.497, 6.197], [8.276, 0.126, 15.065], [0.798, 0.482, 10.234], [1.045, 3.868, 6.348], [3.602, 4.721, 11.254], [9.166, 0.664, 9.143], [3.33, 0.616, 7.703], [4.938, 7.411, 9.242], [7.849, 1.092, 13.771], [4.761, 0.127, 7.164], [6.125, 5.121, 11.699], [7.605, 6.266, 13.646], [5.347, 4.935, 7.823], [4.534, 9.936, 11.347], [4.253, 4.158, 8.732], [9.469, 0.705, 15.964], [7.31, 9.97, 7.379], [0.875, 6.484, 10.45], [9.957, 10.0, 10.068], [4.71, 5.647, 6.507], [8.727, 3.471, 10.473], [0.608, 2.029, 8.153], [0.932, 1.259, 5.643], [2.24, 2.851, 10.06], [3.703, 7.352, 8.185], [4.537, 7.14, 10.779], [5.804, 9.42, 7.448], [4.564, 2.27, 10.839], [0.98, 7.228, 11.98], [8.168, 1.87, 6.998], [0.848, 2.047, 9.747], [9.794, 10.191, 6.875], [8.629, 4.817, 11.408], [9.994, 2.617, 13.381], [3.835, 9.175, 13.826], [0.265, 6.257, 5.754], [1.03, 7.616, 7.827], [5.348, 8.243, 6.38], [2.071, 10.156, 7.297], [5.714, 8.797, 8.951], [7.937, 3.423, 7.371], [10.306, 3.081, 10.42], [8.584, 0.428, 7.622], [3.776, 0.83, 10.872], [3.721, 3.542, 10.16], [3.239, 9.522, 12.385], [6.418, 3.913, 7.194], [10.377, 4.962, 6.661], [2.784, 7.264, 5.77], [8.943, 9.311, 14.241], [2.044, 8.522, 11.883], [7.212, 8.687, 12.447], [9.972, 7.799, 12.397], [0.256, 6.779, 8.992], [8.47, 2.404, 13.038], [9.217, 10.056, 11.529], [2.973, 2.084, 7.073], [9.997, 8.442, 9.53], [0.846, 8.879, 5.427], [1.33, 6.176, 13.082], [8.918, 4.305, 6.416], [7.477, 5.056, 12.624], [3.561, 0.329, 23.509], [10.181, 7.326, 22.045], [6.047, 2.077, 21.745], [8.53, 5.583, 19.422], [6.045, 5.576, 21.752], [4.729, 7.329, 19.728], [7.408, 3.806, 19.733], [7.461, 7.264, 19.623], [1.689, 0.028, 16.15], [7.192, 2.22, 17.702], [0.796, 9.075, 21.753], [4.485, 6.36, 13.301], [0.793, 5.577, 21.758], [0.686, 7.185, 18.051], [9.87, 2.332, 17.9], [2.268, 2.077, 23.137], [6.159, 0.325, 17.779], [8.809, 3.825, 23.514], [8.77, 2.082, 21.55], [2.21, 3.789, 19.822], [9.882, 0.391, 19.806], [3.523, 2.084, 21.553], [4.62, 0.348, 19.952], [10.18, 3.827, 22.042], [3.268, 1.961, 19.34], [6.859, 10.464, 15.847], [0.744, 3.833, 18.437], [8.543, 2.047, 19.417], [6.046, 9.076, 21.75], [5.191, 7.481, 16.104], [9.93, 3.864, 19.964], [3.521, 9.075, 21.556], [3.559, 3.826, 23.512], [8.767, 5.576, 21.557], [2.267, 5.575, 23.142], [3.461, 9.181, 19.48], [9.911, 5.528, 17.868], [8.605, 9.033, 19.365], [2.267, 9.075, 23.14], [0.51, 0.514, 17.641], [8.81, 0.329, 23.504], [8.808, 7.326, 23.515], [7.516, 9.075, 23.138], [9.964, 7.276, 19.876], [10.184, 0.327, 22.037], [6.368, 3.825, 23.563], [3.518, 5.576, 21.555], [7.518, 2.077, 23.134], [3.558, 7.326, 23.51], [4.934, 0.327, 22.039], [6.37, 0.328, 23.563], [1.118, 3.825, 23.569], [3.312, 5.546, 19.398], [7.516, 5.575, 23.14], [2.24, 7.491, 19.293], [5.943, 3.769, 18.342], [1.121, 0.328, 23.563], [1.118, 7.328, 23.573], [6.368, 7.327, 23.566], [1.84, 2.232, 17.849], [2.11, 0.096, 19.102], [1.616, 7.573, 16.307], [4.93, 3.826, 22.038], [8.77, 9.073, 21.555], [4.686, 3.816, 19.92], [4.603, 5.365, 17.871], [0.796, 2.078, 21.75], [4.931, 7.324, 22.039], [4.709, 2.048, 17.925], [5.972, 7.186, 18.008], [7.096, 8.913, 17.894], [1.928, 5.395, 17.873], [7.548, 3.678, 13.532], [3.164, 9.01, 15.947], [10.395, 7.136, 14.685], [0.712, 0.96, 14.288], [0.807, 4.163, 12.341], [2.684, 0.613, 12.116], [6.813, 0.195, 11.438], [4.442, 9.483, 17.726], [3.324, 5.796, 15.898], [7.112, 5.478, 17.806], [8.641, 2.976, 16.04], [5.976, 7.709, 14.068], [10.133, 9.026, 17.926], [7.393, 0.33, 19.407]]}, "structure_after_r2SCAN": {"cell_angstrom": [10.5, 10.5, 29.0], "elements": "Si Si O O Si O O Si O Si Si Si O O O O Si Si O O O O Si O O O O O Si O Si O O O O O Si O Si O Si O O O O O O O O O Si O Si Si Si Si O Si O O O O O Si Si O O O O O O Si O Hf O Hf O O O O O O O O O Hf O Hf Hf O O O O O O Hf Hf O Hf Hf O O O O O O Hf Hf O Hf Hf Hf O O Hf O Hf O O Hf O Hf O O Hf Hf O Hf O O O O O O Hf O O O O Hf O Hf O O O Dy Na Na Na O Na O Na O Na Dy O O", "tags": "01100001000110100010110101011010010101101011100000010111000111101101010122212111112121121221121211112112222111212221222222221211222111221122111111111111111111", "positions_angstrom": [[4.136, 7.156, 6.626], [8.751, 8.63, 12.346], [8.007, 2.224, 11.274], [8.192, 3.64, 8.945], [0.783, 10.255, 6.278], [3.46, 0.611, 9.31], [5.888, 6.121, 8.845], [4.727, 5.834, 11.788], [10.328, 5.417, 8.223], [1.398, 2.364, 6.772], [1.23, 7.497, 6.197], [8.102, -0.135, 14.774], [0.825, 0.445, 10.191], [1.045, 3.868, 6.348], [3.644, 4.709, 11.257], [9.166, 0.664, 9.143], [3.33, 0.616, 7.703], [4.938, 7.411, 9.242], [7.736, 0.912, 13.517], [4.761, 0.127, 7.164], [6.176, 5.107, 11.611], [7.73, 6.183, 13.594], [5.347, 4.935, 7.823], [4.633, 9.935, 11.222], [4.253, 4.158, 8.732], [9.352, 0.35, 15.618], [7.31, 9.97, 7.379], [0.973, 6.45, 10.381], [9.986, 9.967, 10.028], [4.71, 5.647, 6.507], [8.744, 3.422, 10.447], [0.608, 2.029, 8.153], [0.932, 1.259, 5.643], [2.259, 2.838, 10.064], [3.703, 7.352, 8.185], [4.526, 7.134, 10.766], [5.804, 9.42, 7.448], [4.607, 2.275, 10.81], [1.097, 7.144, 11.917], [8.168, 1.87, 6.998], [0.879, 2.022, 9.741], [9.794, 10.191, 6.875], [8.677, 4.742, 11.402], [9.877, 2.504, 13.32], [4.074, 9.072, 13.615], [0.265, 6.257, 5.754], [1.03, 7.616, 7.827], [5.348, 8.243, 6.38], [2.071, 10.156, 7.297], [5.714, 8.797, 8.951], [7.937, 3.423, 7.371], [10.32, 3.026, 10.413], [8.584, 0.428, 7.622], [3.845, 0.832, 10.848], [3.739, 3.54, 10.164], [3.367, 9.445, 12.25], [6.418, 3.913, 7.194], [10.377, 4.962, 6.661], [2.784, 7.264, 5.77], [8.573, 8.972, 13.962], [2.135, 8.458, 11.816], [7.273, 8.329, 11.872], [10.075, 7.684, 12.276], [0.256, 6.779, 8.992], [8.364, 2.281, 12.917], [9.28, 9.968, 11.494], [2.973, 2.084, 7.073], [9.985, 8.4, 9.489], [0.846, 8.879, 5.427], [1.434, 6.057, 12.986], [8.918, 4.305, 6.416], [7.492, 4.989, 12.578], [3.648, 0.012, 23.01], [10.268, 7.01, 21.546], [6.134, 1.76, 21.246], [8.622, 5.244, 18.93], [6.132, 5.259, 21.254], [4.79, 7.013, 19.265], [7.472, 3.485, 19.25], [7.544, 6.922, 19.156], [1.64, -0.272, 15.692], [7.227, 1.856, 17.255], [0.883, 8.758, 21.254], [4.605, 6.337, 13.272], [0.88, 5.261, 21.26], [0.74, 6.853, 17.581], [9.932, 2.03, 17.427], [2.355, 1.761, 22.638], [6.109, 0.016, 17.482], [8.896, 3.509, 23.015], [8.857, 1.765, 21.051], [2.278, 3.481, 19.336], [9.959, 0.083, 19.293], [3.61, 1.767, 21.054], [4.74, 0.033, 19.423], [10.268, 3.51, 21.543], [3.322, 1.666, 18.861], [6.651, 10.086, 15.426], [0.832, 3.522, 17.946], [8.596, 1.729, 18.941], [6.133, 8.759, 21.251], [5.236, 7.237, 15.796], [10.007, 3.562, 19.463], [3.608, 8.758, 21.058], [3.646, 3.51, 23.013], [8.854, 5.259, 21.058], [2.354, 5.259, 22.643], [3.479, 8.866, 19.02], [9.977, 5.197, 17.336], [8.657, 8.714, 18.893], [2.354, 8.758, 22.642], [0.527, 0.205, 17.243], [8.897, 0.012, 23.005], [8.895, 7.01, 23.016], [7.603, 8.758, 22.639], [10.041, 6.93, 19.383], [10.271, 0.01, 21.538], [6.455, 3.509, 23.064], [3.605, 5.259, 21.056], [7.605, 1.761, 22.635], [3.645, 7.009, 23.011], [5.021, 0.01, 21.54], [6.458, 0.012, 23.064], [1.205, 3.508, 23.07], [3.389, 5.235, 18.909], [7.603, 5.258, 22.641], [2.313, 7.188, 18.789], [6.011, 3.451, 17.859], [1.208, 0.011, 23.064], [1.205, 7.012, 23.074], [6.455, 7.01, 23.067], [1.903, 1.908, 17.378], [2.151, -0.204, 18.671], [1.598, 7.284, 15.843], [5.017, 3.51, 21.539], [8.857, 8.756, 21.056], [4.754, 3.498, 19.424], [4.69, 5.056, 17.4], [0.883, 1.762, 21.251], [5.018, 7.008, 21.54], [4.736, 1.762, 17.443], [6.057, 6.833, 17.608], [7.116, 8.622, 17.484], [2.008, 5.092, 17.393], [7.462, 3.566, 13.424], [3.134, 8.73, 15.574], [10.173, 6.779, 14.487], [0.6, 0.697, 13.944], [0.721, 4.08, 12.342], [2.761, 0.535, 12.066], [6.895, 0.012, 11.218], [4.405, 9.225, 17.278], [3.464, 5.587, 15.336], [7.207, 5.137, 17.321], [8.716, 2.802, 15.704], [6.163, 7.788, 13.967], [10.177, 8.695, 17.466], [7.463, 0.013, 19.01]]}, "notes_on_the_results": {"known_limit": "Where our DFT code holds a lanthanide's 4f shell in the core, it uses pslibrary's PAW files with an added f projector. That projector was set by agreement with VASP, so a repeat in VASP isn't wholly independent. "}, "run_times": ["melt and quench of 2 cells with the learned potential PET-MAD, 64 runs (158 atoms): 2,603 to 5,170 s each on 4 vCPUs (AMD EPYC, Intel Xeon).", "r²SCAN relaxation in our DFT code, 127 runs (158 atoms): 119 to 779 s each on 16 vCPUs (AMD EPYC, Intel Xeon).", "HSE06 single point in our DFT code, 4 runs (158 atoms): 431 to 1,361 s each on 16 vCPUs (AMD EPYC, Intel Xeon)."]}